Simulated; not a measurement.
{"material": "LaPt₂ on Si(110)", "family": "metallic compounds on silicon and germanium", "design": {"semiconductor": "Si", "face": "(110)", "contact": "LaPt2"}, "name": "LaPt₂ on Si(110)", "semiconductor": "Si", "semiconductor_face": "(110)", "contact": "LaPt2", "contact_structure": "relaxed from COD 1523578", "contact_space_group": "Fd-3m", "spin": "none, so any magnetic order is left out", "terminating_element": null, "segregated_element": null, "method": "Periodic cells of alternating semiconductor and contact, each with two interfaces and its own orientation of the contact, which takes the strain. The learned potential PET-MAD chose each cell's endings and arrangement. Our DFT code then relaxed all but the semiconductor's middle in r²SCAN (PAW, 480 eV). A barrier joins r²SCAN's Fermi level to the bulk's HSE06 band edges through the electrostatic potential in that middle, with spin–orbit coupling in the valence edge. It and the interface energy are means of the cell's two interfaces. The interface energy is against the bulk semiconductor and the strained contact, whose strain energy is the learned potential's, at the chemical potentials given, which are in the middle of any range that is left free, and against the pure element for any added atoms. That with no reservoir has each cell at the potentials that favour it least, of those that the two crystals allow. A relaxation has settled once its forces are under 0.12 eV/Å and the next step promises under 0.03 eV, or once they are under 0.35 eV/Å and two steps have gained under 0.03 eV.", "check_against_measurements": {"summary": "This method failed its comparison with measurements on such contacts. Against published barriers of 12 compound contacts on Si and Ge, half of them sputtered nitrides and most with one reading, it was 0.30 eV off (root mean square). The difference between two contacts was 0.36 eV off, which is worse than the 0.26 eV of predicting none, and had the right sign in only 7 of 18 pairs that differ by 0.2 eV or more. Three of the nitrides, including the worst miss, had an amorphous layer at the interface, which the calculation lacks, but it fails without them too. SiGe and interface energies are unchecked. So these values are this method's, and aren't known to be a real contact's.", "properties": {}}, "notes": ["every interface is clean and at 0 K; the search lets the outer 3 to 4 Å of each crystal mix, which for a reactive metal can take up most or all of the contact, as that may be only 11 Å thick", "the search is short and can miss the lowest arrangement, and the barriers have no image lowering or band bending", "the k-mesh is shifted to leave out the zone's centre, so states at a band's very edge aren't sampled; a negative barrier means that the Fermi level lies in the band, and its size is rough", "VASP supplied the band edges' small steps from the k-mesh to the true extrema, and the spin–orbit shift"], "caution": "Some of these results are doubtful; see the notes after them.", "electron_barrier_eV": 0.61, "hole_barrier_eV": 0.51, "hse06_band_gap_eV": 1.12, "interface_energy_J_per_m2": -0.01, "interface_energy_with_no_reservoir_J_per_m2": 0.82, "values_are": "means over the cells", "cells_without_a_result": 0, "barrier_standard_error_eV": 0.1, "barrier_standard_error_is": "from the 0.14 eV by which such a contact's cells usually scatter", "chemical_potentials_against_the_elements_eV": {"Si": 0.0, "La": -1.74, "Pt": -0.87}, "cells": [{"contact_face": "(110)", "contact_strains_percent": [-1.6, -1.6], "area_angstrom2": 41.8, "formula": "La8Pt22Si54", "electron_barrier_eV": 0.57, "hole_barrier_eV": 0.54, "interface_energy_J_per_m2": -0.11, "rough_electron_barriers_at_the_semiconductors_upper_and_lower_faces_from_the_field_in_its_middle_eV": [0.72, 0.43], "k_mesh": [6, 4, 1], "largest_force_eV_per_angstrom": 0.081, "relaxation_settled": true, "thickest_mixed_layer_angstrom": 4.3, "contact_atoms": 30, "contact_atoms_over_3.6_angstrom_from_the_semiconductors": 10, "structure_from_the_learned_potential": {"lattice_angstrom": [[0.0, 5.44, 0.0], [-7.693, 0.0, 0.0], [1.044, -0.904, 39.289]], "species": ["Pt", "Pt", "Pt", "Pt", "La", "La", "Si", "Pt", "Pt", "Pt", "Pt", "Si", "Si", "Si", "Si", "Si", "Si", "Si", "Si", "Si", "Si", "Si", "Si", "Si", "Si", "Si", "Si", "Si", "Si", "Si", "Si", "Si", "Si", "Si", "Si", "Si", "Si", "Si", "Si", "Si", "Si", "Si", "Si", "Si", "Si", "Si", "Si", "Si", "Si", "Si", "Si", "Si", "Si", "Si", "Si", "Si", "Si", "Si", "Si", "Pt", "Si", "Pt", "La", "Si", "Pt", "Si", "Pt", "Si", "La", "Pt", "Si", "Pt", "Pt", "Pt", "Pt", "La", "Pt", "La", "Pt", "Pt", "Pt", "La", "Pt", "La"], "cartesian_positions_angstrom": [[-4.446, 0.844, -16.09], [-0.42, 3.566, -15.948], [-2.538, 2.187, -14.7], [-2.533, 4.972, -14.646], [-5.457, 3.584, -14.597], [-7.832, 0.937, -12.847], [-1.029, 3.604, -13.546], [-4.56, 0.834, -13.315], [-2.969, 3.047, -11.917], [-7.111, 3.81, -11.636], [-1.746, 5.107, -10.689], [-5.222, 2.281, -11.615], [-4.794, 4.72, -11.593], [-7.383, 5.203, -9.67], [-2.264, 1.83, -10.006], [-5.794, 1.462, -9.519], [-3.92, 0.03, -9.532], [0.018, 4.076, -7.653], [-1.918, 2.725, -7.808], [-5.759, 2.759, -7.601], [-3.826, 4.088, -7.651], [-5.757, 1.34, -5.743], [-1.919, 1.387, -5.824], [-3.824, 0.011, -5.751], [-0.01, 0.018, -5.758], [-3.846, 4.08, -3.846], [0.0, 4.08, -3.846], [-1.923, 2.72, -3.846], [-5.77, 2.72, -3.846], [-1.923, 1.36, -1.923], [-5.77, 1.36, -1.923], [0.0, 0.0, -1.923], [-3.846, 0.0, -1.923], [0.0, 4.08, 0.0], [-3.846, 4.08, 0.0], [-5.77, 2.72, 0.0], [-1.923, 2.72, 0.0], [-5.77, 1.36, 1.923], [-1.923, 1.36, 1.923], [-3.846, 0.0, 1.923], [0.0, 0.0, 1.923], [-3.846, 4.08, 3.846], [0.0, 4.08, 3.846], [-1.923, 2.72, 3.846], [-5.77, 2.72, 3.846], [-1.926, 1.382, 5.792], [-5.77, 1.324, 5.733], [-0.025, -0.002, 5.783], [-3.829, -0.01, 5.784], [-5.778, 2.733, 7.592], [-3.858, 4.075, 7.722], [-0.012, 4.077, 7.722], [-1.922, 2.682, 7.781], [-5.756, 1.472, 9.531], [-1.912, 1.211, 9.672], [-3.895, 5.378, 9.701], [-7.512, 5.372, 9.742], [-6.241, 3.469, 10.878], [-2.268, 2.432, 11.68], [-4.054, 4.122, 11.723], [-0.104, 5.182, 12.378], [-0.077, 2.673, 12.517], [-5.071, 1.384, 12.838], [-2.331, 0.098, 12.908], [-6.149, 4.318, 13.947], [-3.646, 3.915, 14.19], [-2.029, 2.069, 14.346], [-7.353, 2.416, 15.076], [-1.168, 4.943, 15.969], [-5.786, 0.878, 15.921], [-3.572, 1.764, 16.045], [-4.906, 3.683, 16.272], [-7.277, 2.684, 17.526], [-3.445, 5.557, 17.705], [-1.393, 4.065, 19.055], [-4.17, 2.706, 19.004], [-1.411, 1.337, 19.092], [-6.401, 5.383, 18.852], [-7.172, 2.669, 20.419], [-3.28, 5.364, 20.469], [-5.226, 1.311, 21.743], [-0.154, 5.378, 22.167], [-5.218, 4.005, 21.763], [-2.32, 2.655, 21.874]]}, "structure_relaxed_in_r2scan": {"lattice_angstrom": [[0.0, 5.44, 0.0], [-7.693, 0.0, 0.0], [1.071, -0.914, 39.24]], "species": ["Pt", "Pt", "Pt", "Pt", "La", "La", "Si", "Pt", "Pt", "Pt", "Pt", "Si", "Si", "Si", "Si", "Si", "Si", "Si", "Si", "Si", "Si", "Si", "Si", "Si", "Si", "Si", "Si", "Si", "Si", "Si", "Si", "Si", "Si", "Si", "Si", "Si", "Si", "Si", "Si", "Si", "Si", "Si", "Si", "Si", "Si", "Si", "Si", "Si", "Si", "Si", "Si", "Si", "Si", "Si", "Si", "Si", "Si", "Si", "Si", "Pt", "Si", "Pt", "La", "Si", "Pt", "Si", "Pt", "Si", "La", "Pt", "Si", "Pt", "Pt", "Pt", "Pt", "La", "Pt", "La", "Pt", "Pt", "Pt", "La", "Pt", "La"], "cartesian_positions_angstrom": [[-4.47, 0.828, -16.08], [-0.466, 3.576, -15.945], [-2.593, 2.166, -14.669], [-2.597, 4.954, -14.594], [-5.49, 3.558, -14.576], [-7.856, 0.929, -12.9], [-1.047, 3.58, -13.552], [-4.565, 0.792, -13.295], [-2.965, 3.104, -11.882], [-7.111, 3.787, -11.66], [-1.697, 5.16, -10.692], [-5.205, 2.265, -11.622], [-4.803, 4.692, -11.568], [-7.342, 5.184, -9.681], [-2.226, 1.86, -10.014], [-5.751, 1.432, -9.512], [-3.872, 0.041, -9.531], [0.009, 4.07, -7.659], [-1.922, 2.718, -7.809], [-5.759, 2.756, -7.607], [-3.826, 4.091, -7.654], [-5.759, 1.34, -5.747], [-1.92, 1.388, -5.823], [-3.823, 0.01, -5.752], [-0.011, 0.014, -5.765], [-3.846, 4.08, -3.846], [0.0, 4.08, -3.846], [-1.923, 2.72, -3.846], [-5.77, 2.72, -3.846], [-1.923, 1.36, -1.923], [-5.77, 1.36, -1.923], [0.0, 0.0, -1.923], [-3.846, 0.0, -1.923], [0.0, 4.08, 0.0], [-3.846, 4.08, 0.0], [-5.77, 2.72, 0.0], [-1.923, 2.72, 0.0], [-5.77, 1.36, 1.923], [-1.923, 1.36, 1.923], [-3.846, 0.0, 1.923], [0.0, 0.0, 1.923], [-3.846, 4.08, 3.846], [0.0, 4.08, 3.846], [-1.923, 2.72, 3.846], [-5.77, 2.72, 3.846], [-1.93, 1.385, 5.791], [-5.771, 1.325, 5.734], [-0.027, -0.002, 5.792], [-3.829, -0.009, 5.783], [-5.782, 2.74, 7.59], [-3.865, 4.084, 7.724], [-0.014, 4.082, 7.731], [-1.925, 2.693, 7.767], [-5.766, 1.449, 9.518], [-1.913, 1.223, 9.649], [-3.891, 5.396, 9.702], [-7.522, 5.363, 9.781], [-6.216, 3.444, 10.865], [-2.216, 2.397, 11.687], [-4.035, 4.087, 11.701], [-0.1, 5.222, 12.378], [-0.047, 2.707, 12.533], [-5.021, 1.38, 12.827], [-2.306, 0.11, 12.925], [-6.16, 4.339, 13.942], [-3.638, 3.942, 14.181], [-1.998, 2.093, 14.364], [-7.298, 2.431, 15.108], [-1.102, 4.971, 15.919], [-5.769, 0.868, 15.954], [-3.547, 1.752, 16.038], [-4.901, 3.649, 16.247], [-7.301, 2.663, 17.565], [-3.43, 5.53, 17.69], [-1.401, 4.074, 19.038], [-4.209, 2.694, 18.999], [-1.458, 1.354, 19.089], [-6.411, 5.376, 18.877], [-7.194, 2.655, 20.427], [-3.316, 5.334, 20.451], [-5.222, 1.31, 21.751], [-0.207, 5.379, 22.16], [-5.246, 4.014, 21.758], [-2.336, 2.634, 21.864]]}}, {"contact_face": "(100)", "contact_strains_percent": [4.3, -1.6], "area_angstrom2": 62.8, "formula": "La12Pt30Si75", "electron_barrier_eV": 0.65, "hole_barrier_eV": 0.47, "interface_energy_J_per_m2": 0.09, "k_mesh": [6, 2, 1], "largest_force_eV_per_angstrom": 0.078, "relaxation_settled": true, "thickest_mixed_layer_angstrom": 3.0, "contact_atoms": 42, "contact_atoms_over_3.6_angstrom_from_the_semiconductors": 18, "structure_from_the_learned_potential": {"lattice_angstrom": [[0.0, 5.44, 0.0], [-11.539, 0.0, 0.0], [-3.207, 0.42, 36.333]], "species": ["La", "La", "Pt", "Pt", "Pt", "Pt", "La", "Si", "La", "Pt", "Pt", "Si", "Si", "Pt", "Si", "Si", "Si", "Pt", "Si", "Pt", "Si", "Si", "Si", "Si", "Si", "Si", "Si", "Si", "Si", "Si", "Si", "Si", "Si", "Si", "Si", "Si", "Si", "Si", "Si", "Si", "Si", "Si", "Si", "Si", "Si", "Si", "Si", "Si", "Si", "Si", "Si", "Si", "Si", "Si", "Si", "Si", "Si", "Si", "Si", "Si", "Si", "Si", "Si", "Si", "Si", "Si", "Si", "Si", "Si", "Si", "Si", "Si", "Si", "Si", "Si", "Si", "Si", "Si", "Si", "Si", "Si", "Si", "Si", "Si", "Pt", "Pt", "Si", "Si", "Si", "Pt", "Pt", "Pt", "Si", "La", "La", "Pt", "Pt", "Pt", "Pt", "La", "La", "Pt", "Pt", "Pt", "Pt", "La", "La", "Pt", "Pt", "Pt", "Pt", "La", "La", "Pt", "Pt", "Pt", "Pt"], "cartesian_positions_angstrom": [[-0.603, 0.257, -15.485], [-6.162, 0.483, -15.264], [-4.866, 3.141, -14.531], [-10.526, 3.071, -14.538], [-7.704, 3.1, -14.417], [-2.045, 3.104, -14.209], [-9.166, 0.286, -13.299], [-0.333, 1.941, -13.017], [-3.478, 0.658, -12.828], [-6.162, 4.495, -12.511], [-0.519, 5.012, -12.362], [-7.898, 2.884, -12.027], [-2.217, 3.428, -11.831], [-10.264, 2.932, -11.453], [-6.708, 0.953, -11.297], [-4.457, 3.72, -11.004], [-0.516, 1.307, -10.656], [-2.64, 1.922, -9.998], [-10.907, 4.743, -9.96], [-8.437, 4.764, -10.412], [-5.189, 1.806, -9.667], [-9.651, 1.435, -9.737], [-3.778, 5.347, -9.454], [-7.382, 0.836, -8.854], [-7.726, 4.099, -7.821], [-1.988, 2.698, -7.81], [-0.009, 3.996, -7.782], [-5.756, 2.83, -7.632], [-9.621, 2.622, -7.675], [-3.797, 4.148, -7.484], [-1.886, 1.402, -5.819], [-9.604, 1.306, -5.745], [-5.797, 1.37, -5.768], [-0.001, -0.034, -5.841], [-7.69, -0.051, -5.796], [-3.828, 0.103, -5.667], [0.0, 4.08, -3.846], [-7.693, 4.08, -3.846], [-3.846, 4.08, -3.846], [-9.616, 2.72, -3.846], [-5.77, 2.72, -3.846], [-1.923, 2.72, -3.846], [-9.616, 1.36, -1.923], [-5.77, 1.36, -1.923], [-1.923, 1.36, -1.923], [-7.693, 0.0, -1.923], [-3.846, 0.0, -1.923], [0.0, 0.0, -1.923], [-7.693, 4.08, 0.0], [-3.846, 4.08, 0.0], [0.0, 4.08, 0.0], [-5.77, 2.72, 0.0], [-1.923, 2.72, 0.0], [-9.616, 2.72, 0.0], [-5.77, 1.36, 1.923], [-1.923, 1.36, 1.923], [-9.616, 1.36, 1.923], [-3.846, 0.0, 1.923], [0.0, 0.0, 1.923], [-7.693, 0.0, 1.923], [-3.846, 4.08, 3.846], [0.0, 4.08, 3.846], [-7.693, 4.08, 3.846], [-1.923, 2.72, 3.846], [-9.616, 2.72, 3.846], [-5.77, 2.72, 3.846], [-1.936, 1.303, 5.704], [-9.61, 1.339, 5.764], [-5.775, 1.405, 5.818], [0.004, -0.014, 5.812], [-7.658, 0.005, 5.77], [-3.898, 0.01, 5.747], [-1.964, 2.737, 7.515], [-9.59, 2.762, 7.63], [-7.642, 4.054, 7.672], [-3.882, 4.071, 7.643], [-11.57, 4.051, 7.751], [-5.746, 2.62, 7.872], [-2.191, 1.666, 9.54], [-7.744, 5.339, 9.647], [-3.621, 5.246, 9.666], [-9.339, 1.697, 9.68], [-5.716, 1.109, 9.94], [-0.423, 4.851, 10.003], [-0.019, 1.75, 10.528], [-2.342, 3.54, 11.046], [-8.232, 3.406, 11.068], [-10.513, 3.672, 11.626], [-4.536, 3.613, 11.768], [-6.552, 4.93, 11.938], [-6.343, 2.18, 11.989], [-0.7, 5.334, 12.584], [-0.776, 2.309, 12.767], [-9.302, 0.855, 12.792], [-3.527, 0.863, 12.884], [-10.644, 3.461, 14.087], [-4.955, 3.614, 14.135], [-2.121, 3.523, 14.26], [-7.816, 3.468, 14.177], [-6.467, 0.803, 14.967], [-0.628, 0.743, 15.359], [-3.652, 2.156, 16.075], [-9.317, 2.154, 16.087], [-3.611, 4.895, 16.133], [-9.295, 4.884, 16.066], [-6.504, 3.523, 17.072], [-0.69, 3.48, 17.167], [-2.206, 0.817, 18.058], [-7.902, 0.819, 18.062], [-5.103, 0.83, 18.001], [-10.715, 0.795, 18.079], [-3.61, 3.455, 18.938], [-9.327, 3.566, 18.997], [-0.731, 4.888, 19.923], [-6.432, 4.845, 19.974], [-0.676, 2.144, 19.949], [-6.501, 2.129, 20.063]]}, "structure_relaxed_in_r2scan": {"lattice_angstrom": [[0.0, 5.44, 0.0], [-11.539, 0.0, 0.0], [-3.186, 0.428, 36.307]], "species": ["La", "La", "Pt", "Pt", "Pt", "Pt", "La", "Si", "La", "Pt", "Pt", "Si", "Si", "Pt", "Si", "Si", "Si", "Pt", "Si", "Pt", "Si", "Si", "Si", "Si", "Si", "Si", "Si", "Si", "Si", "Si", "Si", "Si", "Si", "Si", "Si", "Si", "Si", "Si", "Si", "Si", "Si", "Si", "Si", "Si", "Si", "Si", "Si", "Si", "Si", "Si", "Si", "Si", "Si", "Si", "Si", "Si", "Si", "Si", "Si", "Si", "Si", "Si", "Si", "Si", "Si", "Si", "Si", "Si", "Si", "Si", "Si", "Si", "Si", "Si", "Si", "Si", "Si", "Si", "Si", "Si", "Si", "Si", "Si", "Si", "Pt", "Pt", "Si", "Si", "Si", "Pt", "Pt", "Pt", "Si", "La", "La", "Pt", "Pt", "Pt", "Pt", "La", "La", "Pt", "Pt", "Pt", "Pt", "La", "La", "Pt", "Pt", "Pt", "Pt", "La", "La", "Pt", "Pt", "Pt", "Pt"], "cartesian_positions_angstrom": [[-0.592, 0.242, -15.484], [-6.191, 0.464, -15.275], [-4.872, 3.102, -14.488], [-10.482, 3.041, -14.54], [-7.706, 3.109, -14.447], [-2.055, 3.101, -14.254], [-9.2, 0.264, -13.316], [-0.36, 1.957, -13.035], [-3.471, 0.633, -12.896], [-6.207, 4.506, -12.514], [-0.564, 5.021, -12.343], [-7.931, 2.867, -12.059], [-2.239, 3.393, -11.841], [-10.286, 2.899, -11.466], [-6.698, 0.976, -11.314], [-4.458, 3.736, -11.026], [-0.499, 1.312, -10.655], [-2.613, 1.916, -9.987], [-10.91, 4.712, -9.983], [-8.46, 4.759, -10.471], [-5.181, 1.818, -9.67], [-9.703, 1.416, -9.699], [-3.77, 5.354, -9.457], [-7.386, 0.769, -8.905], [-7.708, 4.097, -7.743], [-1.967, 2.693, -7.801], [-0.006, 4.011, -7.778], [-5.738, 2.825, -7.626], [-9.624, 2.65, -7.672], [-3.78, 4.15, -7.497], [-1.879, 1.404, -5.814], [-9.607, 1.318, -5.747], [-5.789, 1.367, -5.765], [-0.002, -0.03, -5.834], [-7.693, -0.031, -5.77], [-3.819, 0.099, -5.672], [0.0, 4.08, -3.846], [-7.693, 4.08, -3.846], [-3.846, 4.08, -3.846], [-9.616, 2.72, -3.846], [-5.77, 2.72, -3.846], [-1.923, 2.72, -3.846], [-9.616, 1.36, -1.923], [-5.77, 1.36, -1.923], [-1.923, 1.36, -1.923], [-7.693, 0.0, -1.923], [-3.846, 0.0, -1.923], [0.0, 0.0, -1.923], [-7.693, 4.08, 0.0], [-3.846, 4.08, 0.0], [0.0, 4.08, 0.0], [-5.77, 2.72, 0.0], [-1.923, 2.72, 0.0], [-9.616, 2.72, 0.0], [-5.77, 1.36, 1.923], [-1.923, 1.36, 1.923], [-9.616, 1.36, 1.923], [-3.846, 0.0, 1.923], [0.0, 0.0, 1.923], [-7.693, 0.0, 1.923], [-3.846, 4.08, 3.846], [0.0, 4.08, 3.846], [-7.693, 4.08, 3.846], [-1.923, 2.72, 3.846], [-9.616, 2.72, 3.846], [-5.77, 2.72, 3.846], [-1.933, 1.302, 5.697], [-9.605, 1.339, 5.769], [-5.777, 1.408, 5.819], [0.009, -0.014, 5.811], [-7.652, 0.0, 5.781], [-3.901, 0.018, 5.742], [-1.963, 2.752, 7.489], [-9.593, 2.764, 7.634], [-7.645, 4.05, 7.696], [-3.88, 4.079, 7.627], [-11.566, 4.062, 7.755], [-5.735, 2.616, 7.885], [-2.18, 1.682, 9.511], [-7.763, 5.347, 9.673], [-3.592, 5.248, 9.641], [-9.348, 1.72, 9.701], [-5.704, 1.083, 9.933], [-0.46, 4.88, 9.995], [-0.04, 1.752, 10.549], [-2.351, 3.55, 11.041], [-8.235, 3.394, 11.117], [-10.525, 3.679, 11.6], [-4.51, 3.557, 11.812], [-6.493, 4.931, 11.889], [-6.341, 2.174, 11.985], [-0.695, 5.347, 12.607], [-0.752, 2.341, 12.777], [-9.296, 0.802, 12.84], [-3.496, 0.839, 12.969], [-10.642, 3.465, 14.134], [-4.969, 3.588, 14.173], [-2.154, 3.5, 14.261], [-7.846, 3.432, 14.11], [-6.462, 0.777, 14.956], [-0.607, 0.756, 15.354], [-3.659, 2.176, 16.099], [-9.295, 2.168, 16.104], [-3.601, 4.918, 16.119], [-9.252, 4.898, 16.035], [-6.506, 3.513, 17.041], [-0.69, 3.492, 17.146], [-2.193, 0.845, 18.037], [-7.904, 0.804, 18.06], [-5.105, 0.82, 17.989], [-10.716, 0.77, 18.046], [-3.622, 3.469, 18.938], [-9.312, 3.554, 18.985], [-0.74, 4.896, 19.892], [-6.44, 4.861, 19.972], [-0.638, 2.157, 19.906], [-6.501, 2.15, 20.009]]}}], "notes_on_the_results": {"notes": ["in all of its cells the two crystals have mixed, so the interface isn't abrupt: the barrier there is that of the mixed layer found, and not of the contact's own crystal and face, and the interface energy includes the heat of that reaction, as far as this thin cell and short search let it go", "the search could add or remove atoms at the chemical potentials given, as if from a reservoir, and the interface energy includes what that gained; had the two crystals been their only source, with pure elements left over, the same cells would give 0.82 J/m², or less if those elements reacted in turn"]}, "run_times": ["structure search with the learned potential PET-MAD, 3 runs (84 to 193 atoms): 396 to 850 s each on 16 vCPUs (AMD EPYC).", "r²SCAN relaxation in our DFT code, 2 runs (84 to 117 atoms): 153 to 193 s each on 16 vCPUs (AMD EPYC).", "r²SCAN single point in our DFT code (84 atoms): 305 s on 16 vCPUs (AMD EPYC).", "r²SCAN single point in our DFT code (117 atoms): 157 s on 16 vCPUs (AMD EPYC)."]}